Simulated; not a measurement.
{"formula": "CuNiPdO4", "space_group": "Imma", "property": "band gap", "method": {"name": "HSE06, without phonons or spin–orbit coupling", "program": "dft", "known_error": "In our tests on 44 magnetic insulators of 3d metals, HSE06 missed the measured gap, mostly an edge of absorption, by 0.7 eV on average, and was usually too wide."}, "notes": ["The least direct gap is taken within one spin.", "HSE06 can hold up moments and open a false gap in a compound that is really a metal, as many with one d electron or a mixed valence are.", "Coordinates of k are in the reciprocal axes of the conventional cell.", "The remaining notes are on the crystal's structure and ground state.", "r²SCAN binds monovalent Cu in oxides too weakly against divalent Cu and the metal, by about 0.1 eV for each Cu atom in our test against measurement. So it makes Cu₂O unstable against CuO and Cu, though the real one is stable.", "r²SCAN+U can choose the wrong magnetic order, or give one to a crystal that really has none."], "caution": "The crystal's structure or ground state is in some doubt; see the notes after the results.", "values": {"band_gap_eV": 0.76, "gap_type": "indirect", "valence_top_at": "Γ", "conduction_bottom_at": "zone-boundary point k = (0.5, 0.5, 0)", "least_direct_gap_eV": 1.34, "least_direct_gap_at": "zone-boundary point k = (0, 0.5, 0.5)", "sizes_of_the_largest_moments_within_atomic_spheres_μB": {"Ni": 1.65, "Cu": 0.7}}, "structure": {"cell": {"a": 5.814, "b": 5.922, "c": 8.608}, "sites": [["Cu", "4e", 0, 0.25, 0.6408], ["Ni", "4c", 0.25, 0.25, 0.25], ["Pd", "4a", 0, 0, 0], ["O", "8h", 0, 0.0194, 0.2333], ["O", "8i", 0.2355, 0.25, 0.0086]], "relaxed_in": "r²SCAN+U (U = 2.4 eV on Ni)", "starting_structure": "a calculated one from the Alexandria database"}, "ground_state": {"method": "r²SCAN+U", "program": "dft", "energy_above_hull_meV_per_atom": 18, "band_gap_eV": 0.0, "magnetic_order": "ferrimagnetic"}, "notes_on_the_results": {"notes": ["Both edges belong to the majority spin.", "The structure was relaxed as a metal's, since r²SCAN+U leaves it no gap.", "The remaining notes are on the crystal's structure and ground state.", "The crystal comes out as a metal with its U, which suits insulators: a U favours moments, and an order of charges or orbitals that would open a gap can be missed."]}, "run_times": {"this_property": ["HSE06 single point with band energies, 3 runs (14 atoms, 5×5×5 k-mesh, spin-polarised): from 62 s (bands at 13 k-points) to 83 s (bands at 5 k-points) on 16 vCPUs (AMD EPYC), summing to 3.6 min.", "PBEsol+U single point, 2 runs (14 atoms, 16 k-points, spin-polarised): 8 s each on 4 vCPUs (AMD EPYC).", "PBEsol+U search for the lowest filling of the orbitals (14 atoms, 16 k-points, spin-polarised, light settings): 9 s on 4 vCPUs (AMD EPYC).", "Together these used 59 vCPU-minutes."]}}